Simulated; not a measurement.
{"material": "amorphous SiO₂/largely crystalline HfO₂ with an oxide layer of 50% Ag and 50% Sr, at 10.9×10¹⁴ cations/cm²", "family": "thinner and thicker dipole layers between amorphous silica and largely crystalline hafnia", "design": {"dopant": "Ag", "codopant": "Sr", "share": 50, "cations": 12}, "added_cations_1e14_per_cm2": {"Ag": 5.44, "Sr": 5.44}, "method": "Learned potentials made this structure. NEP89 quenched the two films, and PET-MAD relaxed them, and then, with every mass set to 25 u, melted the middle of the stack at 5000 K, held it at 3200 K for 4.5 ps, cooled it to 1400 K in 9 ps and then to 100 K, and relaxed it. r²SCAN at 500 eV (PAW, Γ point, dipole correction) then relaxed it for up to 12 steps, towards 0.12 eV/Å. Atoms tagged 0 stayed where the potentials put them, and those tagged 2 moved as one body. The undoped stacks' and crystalline oxides' values were calculated beforehand in the DFT code, with the same PAW files. A threshold shift is the vacuum step of a blank, which is the same stack with a layer of HfO₂, less this stack's. The blank's layer has as many cations as this one. What HSE06 adds to the blank is taken from a blank with eight. No cell was tested for whether bonds still join the silica to the hafnia.", "check_against_measurements": "At this dose the method failed its check. With La, Al and Y, mean shifts from the blank were 0.37 V off, where predicting no shift gives 0.29, though the three came out in the measured order. From the stack with no layer, which wasn't the check's zero, they were 0.20 V off. The measured values were interpolated or scaled from other doses, and the other elements and quantities are unchecked at this one. No measured shift was compared for Ag. Measured with Sr alone, in other stacks: the most negative of five caps of unknown dose (Kirsch et al., Applied Physics Letters, 2008), whose shifts were 0.25 to 0.6 V in size (Sivasubramani et al., VLSI Symposium 2007).", "limits": "There is no silicon channel, gate metal or fixed charge, and the layer was put at the interface by hand. The potentials have no explicit long-range electrostatics. PET-MAD's energies favour large dipoles more than r²SCAN's do, so it probably exaggerates differences between layers. The slab's free faces can set its gap. The melt's height is fixed by an assumed volume for each oxide, which the added thickness mostly repeats.", "note": "This is one small glass. Its step scatters from glass to glass by 0.6 to 1.2 V, depending on the layer, so only the mean of many is a prediction. A state's shares are as the DFT code divides it among the atoms, and another division would give other shares.", "zero_of_the_shifts": "The blank only adds HfO₂ to HfO₂, which should shift nothing, yet its vacuum step lies 0.41 ± 0.05 V from that of the stack with no layer, for an unknown cause. So the zero of these shifts is unsure by about that much, and those from the blank were mostly more negative than the measured ones.", "threshold_shift_of_all_cells_V": {"mean": -1.502, "standard_error": 0.084, "cells": 121, "mean_from_the_stack_with_no_layer": -1.075}, "r2SCAN": {"vacuum_step_hafnia_less_silica_eV": 0.042, "slab_gap_eV": 1.778, "highest_filled_state_shares": {"Si": 0.0, "O": 0.45, "Hf": 0.03, "Sr": 0.0, "Ag": 0.51}, "lowest_empty_state_shares": {"Si": 0.02, "O": 0.38, "Hf": 0.02, "Sr": 0.07, "Ag": 0.51}, "threshold_shift_V": -1.558, "largest_force_left_eV_per_angstrom": 0.082, "dopants": {"Ag": {"effective_coordination_number": 2.82, "oxygen_bond_angstrom": 2.273, "share_of_its_oxygens_on_Si": 0.41, "share_of_its_oxygens_on_Hf": 0.71}, "Sr": {"effective_coordination_number": 5.18, "oxygen_bond_angstrom": 2.519, "share_of_its_oxygens_on_Si": 0.62, "share_of_its_oxygens_on_Hf": 0.54}}, "Si_O_Si_bridges": 40, "oxygens_on_one_Si": 16, "O_O_bonds": 0}, "structure_from_the_learned_potentials": {"cell_angstrom": [10.5, 10.5, 30.0], "elements": "Si Si O O O Si O Si Si O O Si O O Si O O O O O O Si O O Si Si Si Si O O O Si O O O O Si O Si O O O O O Si O O O Si O O Si O Si O O Si O O O Si O Si O O O O O Si O Si O Hf O Hf O O O O O O O O O Hf Hf Hf Hf O O O O O O O Hf Hf Hf O O O O O Hf Hf O O O O Hf O Hf O O O Hf O Hf Hf O Hf O O Hf O O O O Hf Hf Hf O Hf O O O O O Hf O Hf O O O Sr O O O Ag Ag Sr Ag Ag Ag Sr Sr O Ag O O O O Sr Sr O", "tags": "110100111011100001001011010000100110001000000011011111000101111100111011111111111121212121222112112221222221222212122122121212212121112121111222111111111111111111111", "positions_angstrom": [[5.442, 4.664, 16.319], [5.673, 7.47, 9.619], [6.332, 1.3, 5.277], [9.343, 6.631, 13.004], [5.314, 8.679, 8.484], [4.929, 1.329, 6.131], [2.294, 2.317, 13.777], [7.336, 4.0, 10.478], [2.2, 9.964, 10.787], [9.841, 3.925, 7.004], [5.764, 4.092, 10.675], [9.301, 0.102, 12.844], [10.27, 5.154, 10.721], [1.359, 10.039, 5.524], [8.41, 9.022, 7.471], [3.289, 8.158, 5.704], [5.456, 6.79, 6.5], [7.874, 5.386, 11.266], [3.045, 9.826, 7.717], [9.927, 9.384, 7.042], [4.348, 6.554, 10.09], [8.284, 3.799, 7.466], [1.007, 3.232, 11.671], [0.198, 0.933, 13.03], [10.483, 0.13, 6.169], [9.275, 6.222, 11.406], [7.74, 1.018, 6.051], [6.879, 6.454, 7.195], [4.402, 2.863, 6.211], [0.426, 1.409, 7.039], [2.189, 1.034, 11.34], [3.821, 6.833, 6.483], [3.861, 0.31, 5.44], [5.715, 1.128, 12.282], [6.581, 3.226, 13.548], [8.003, 7.577, 6.866], [0.567, 2.962, 7.43], [3.082, 6.84, 7.961], [0.856, 4.052, 10.271], [7.867, 2.301, 7.038], [8.279, 9.181, 9.063], [9.19, 0.723, 5.298], [6.716, 6.516, 8.814], [3.444, 5.372, 5.857], [4.472, 10.071, 8.49], [1.948, 3.514, 6.856], [8.134, 1.104, 13.359], [3.75, 10.229, 9.993], [2.856, 9.693, 6.086], [6.582, 5.34, 15.344], [7.858, 2.649, 11.267], [3.342, 5.735, 9.135], [6.259, 7.918, 10.988], [7.014, 2.054, 12.535], [8.104, 3.951, 9.058], [0.556, 2.949, 9.048], [3.469, 4.04, 6.806], [0.71, 9.616, 10.035], [7.447, 10.14, 6.833], [9.44, 9.224, 13.725], [4.652, 9.075, 16.128], [2.51, 8.998, 12.005], [8.531, 7.801, 13.929], [8.705, 7.435, 15.512], [3.98, 4.497, 8.311], [5.157, 0.792, 7.664], [2.14, 5.014, 9.949], [9.02, 10.179, 11.318], [1.41, 1.889, 12.473], [7.414, 4.981, 6.77], [9.572, 9.157, 10.183], [9.552, 7.603, 10.621], [7.381, 6.98, 20.565], [2.277, 7.89, 21.144], [7.542, 1.593, 20.61], [3.771, 9.227, 19.345], [6.513, 0.416, 19.363], [7.688, 1.196, 16.607], [3.461, 6.364, 18.989], [2.038, 4.374, 17.645], [5.986, 5.259, 17.748], [9.256, 2.885, 20.999], [2.301, 9.697, 24.714], [5.966, 2.895, 21.12], [2.299, 3.013, 23.189], [7.313, 6.736, 16.83], [5.798, 8.262, 23.194], [6.089, 1.45, 17.726], [4.049, 6.858, 22.708], [7.864, 5.095, 20.069], [9.3, 9.693, 24.719], [7.549, 9.38, 22.902], [2.298, 1.636, 24.661], [7.692, 7.526, 18.622], [7.454, 2.836, 18.885], [4.051, 0.347, 24.286], [2.151, 9.646, 18.202], [2.658, 6.213, 17.2], [2.299, 6.887, 24.664], [0.549, 9.38, 22.899], [0.552, 6.859, 22.708], [5.596, 3.046, 16.25], [0.549, 4.13, 22.896], [5.799, 3.013, 23.189], [7.55, 0.346, 24.287], [2.297, 4.445, 24.715], [7.548, 6.86, 22.708], [8.762, 4.908, 17.316], [4.048, 1.609, 22.705], [7.55, 5.596, 24.288], [0.552, 1.608, 22.703], [9.3, 3.012, 23.188], [9.305, 7.878, 20.894], [5.801, 4.441, 24.718], [4.211, 9.448, 14.599], [4.049, 5.597, 24.29], [7.551, 1.608, 22.704], [2.536, 2.871, 18.832], [0.55, 5.596, 24.286], [9.3, 6.883, 24.662], [0.335, 1.434, 20.587], [4.05, 4.131, 22.901], [5.926, 8.338, 21.08], [9.3, 8.262, 23.193], [2.144, 2.565, 20.803], [4.052, 9.383, 22.897], [9.299, 1.632, 24.657], [0.891, 9.945, 16.458], [2.3, 8.263, 23.192], [9.371, 4.067, 19.124], [0.55, 0.347, 24.285], [0.946, 10.28, 19.657], [4.123, 7.539, 20.42], [4.013, 5.295, 15.963], [5.799, 9.691, 24.723], [0.231, 5.284, 19.86], [9.3, 4.443, 24.716], [1.034, 7.794, 18.528], [5.966, 4.237, 19.624], [4.598, 2.936, 18.758], [0.605, 7.092, 20.393], [5.8, 1.631, 24.656], [7.55, 4.131, 22.899], [5.797, 6.882, 24.664], [6.017, 5.731, 12.803], [3.263, 8.375, 16.746], [1.577, 6.412, 15.394], [0.25, 2.535, 18.857], [1.879, 4.358, 14.632], [10.368, 5.659, 16.265], [4.614, 1.57, 14.521], [1.606, 1.594, 15.872], [9.547, 0.367, 16.259], [4.252, 0.49, 20.693], [9.194, 9.402, 18.8], [5.144, 9.308, 12.383], [2.585, 1.173, 17.87], [4.432, 2.323, 10.534], [7.016, 7.902, 13.513], [4.981, 0.078, 16.727], [5.876, 8.043, 16.39], [9.085, 0.355, 20.604], [8.082, 3.28, 15.445], [1.715, 8.665, 14.484], [5.544, 5.944, 20.522]]}, "structure_after_r2SCAN": {"cell_angstrom": [10.5, 10.5, 30.0], "elements": "Si Si O O O Si O Si Si O O Si O O Si O O O O O O Si O O Si Si Si Si O O O Si O O O O Si O Si O O O O O Si O O O Si O O Si O Si O O Si O O O Si O Si O O O O O Si O Si O Hf O Hf O O O O O O O O O Hf Hf Hf Hf O O O O O O O Hf Hf Hf O O O O O Hf Hf O O O O Hf O Hf O O O Hf O Hf Hf O Hf O O Hf O O O O Hf Hf Hf O Hf O O O O O Hf O Hf O O O Sr O O O Ag Ag Sr Ag Ag Ag Sr Sr O Ag O O O O Sr Sr O", "tags": "110100111011100001001011010000100110001000000011011111000101111100111011111111111121212121222112112221222221222212122122121212212121112121111222111111111111111111111", "positions_angstrom": [[5.425, 4.9, 16.199], [5.668, 7.47, 9.616], [6.332, 1.3, 5.277], [9.338, 6.68, 12.983], [5.314, 8.679, 8.484], [4.929, 1.329, 6.131], [2.35, 2.43, 13.675], [7.348, 4.05, 10.48], [2.208, 10.046, 10.751], [9.841, 3.925, 7.004], [5.774, 4.137, 10.664], [9.351, 0.175, 12.786], [10.256, 5.225, 10.648], [1.359, 10.039, 5.524], [8.41, 9.022, 7.471], [3.289, 8.158, 5.704], [5.456, 6.79, 6.5], [7.88, 5.451, 11.237], [3.045, 9.826, 7.717], [9.927, 9.384, 7.042], [4.346, 6.554, 10.081], [8.284, 3.799, 7.466], [0.946, 3.3, 11.654], [0.26, 0.982, 12.974], [10.483, 0.13, 6.169], [9.28, 6.284, 11.384], [7.74, 1.018, 6.051], [6.879, 6.454, 7.195], [4.402, 2.863, 6.211], [0.426, 1.409, 7.039], [2.202, 1.136, 11.246], [3.821, 6.833, 6.483], [3.861, 0.31, 5.44], [5.768, 1.229, 12.254], [6.648, 3.316, 13.527], [8.003, 7.577, 6.866], [0.567, 2.962, 7.43], [3.082, 6.84, 7.961], [0.825, 4.089, 10.248], [7.867, 2.301, 7.038], [8.279, 9.181, 9.063], [9.19, 0.723, 5.298], [6.716, 6.516, 8.814], [3.444, 5.372, 5.857], [4.472, 10.071, 8.49], [1.948, 3.514, 6.856], [8.184, 1.151, 13.33], [3.768, 10.27, 9.974], [2.856, 9.693, 6.086], [6.586, 5.55, 15.233], [7.912, 2.724, 11.268], [3.342, 5.736, 9.134], [6.234, 7.925, 10.986], [7.075, 2.13, 12.538], [8.104, 3.951, 9.058], [0.556, 2.949, 9.048], [3.469, 4.04, 6.806], [0.727, 9.681, 9.985], [7.447, 10.14, 6.833], [9.523, 9.284, 13.622], [4.634, 9.316, 16.049], [2.51, 9.102, 11.98], [8.567, 7.913, 13.869], [8.715, 7.621, 15.458], [3.98, 4.497, 8.311], [5.157, 0.792, 7.664], [2.126, 5.029, 9.925], [9.043, 10.276, 11.255], [1.439, 1.968, 12.416], [7.414, 4.981, 6.77], [9.595, 9.216, 10.162], [9.591, 7.674, 10.626], [7.33, 7.266, 20.477], [2.232, 8.198, 21.028], [7.507, 1.91, 20.519], [3.722, 9.526, 19.233], [6.5, 0.696, 19.291], [7.648, 1.408, 16.541], [3.46, 6.653, 18.864], [2.026, 4.657, 17.524], [5.947, 5.516, 17.628], [9.218, 3.203, 20.885], [2.253, 10.021, 24.606], [5.924, 3.204, 21.01], [2.251, 3.337, 23.081], [7.289, 6.972, 16.765], [5.75, 8.586, 23.086], [6.048, 1.708, 17.665], [4.001, 7.183, 22.6], [7.814, 5.386, 19.963], [9.252, 10.017, 24.611], [7.5, 9.705, 22.794], [2.25, 1.961, 24.553], [7.64, 7.811, 18.522], [7.418, 3.126, 18.773], [4.003, 0.672, 24.178], [2.089, 9.915, 18.103], [2.656, 6.485, 17.089], [2.251, 7.211, 24.556], [0.501, 9.704, 22.79], [0.504, 7.184, 22.599], [5.575, 3.283, 16.167], [0.501, 4.454, 22.788], [5.751, 3.338, 23.081], [7.502, 0.67, 24.179], [2.249, 4.77, 24.607], [7.5, 7.185, 22.6], [8.731, 5.201, 17.239], [4.0, 1.934, 22.597], [7.502, 5.921, 24.179], [0.504, 1.933, 22.595], [9.251, 3.337, 23.08], [9.249, 8.187, 20.787], [5.752, 4.766, 24.61], [4.209, 9.694, 14.517], [4.001, 5.921, 24.181], [7.502, 1.933, 22.596], [2.498, 3.14, 18.701], [0.502, 5.92, 24.178], [9.252, 7.208, 24.553], [0.298, 1.74, 20.488], [4.002, 4.455, 22.792], [5.878, 8.634, 20.964], [9.251, 8.587, 23.085], [2.112, 2.853, 20.673], [4.004, 9.707, 22.789], [9.251, 1.957, 24.549], [0.855, 10.186, 16.339], [2.252, 8.587, 23.083], [9.345, 4.372, 19.05], [0.502, 0.672, 24.177], [0.885, 10.584, 19.537], [4.078, 7.837, 20.314], [4.003, 5.539, 15.826], [5.751, 10.015, 24.615], [0.193, 5.597, 19.773], [9.252, 4.768, 24.608], [0.99, 8.074, 18.424], [5.922, 4.529, 19.517], [4.56, 3.196, 18.653], [0.551, 7.41, 20.298], [5.752, 1.955, 24.548], [7.502, 4.455, 22.791], [5.748, 7.206, 24.556], [6.021, 5.866, 12.766], [3.235, 8.633, 16.648], [1.577, 6.64, 15.279], [0.215, 2.832, 18.751], [1.903, 4.497, 14.65], [10.367, 5.878, 16.152], [4.635, 1.744, 14.483], [1.518, 1.865, 15.786], [9.515, 0.601, 16.17], [4.147, 0.791, 20.594], [9.08, 9.731, 18.742], [5.182, 9.425, 12.357], [2.552, 1.438, 17.737], [4.444, 2.37, 10.587], [7.066, 8.053, 13.429], [4.967, 0.307, 16.664], [5.852, 8.275, 16.277], [9.05, 0.673, 20.548], [8.099, 3.505, 15.452], [1.711, 8.893, 14.415], [5.501, 6.231, 20.42]]}, "run_times": ["melt and quench of 2 cells with the learned potential PET-MAD, 64 runs (165 atoms): 2,866 to 7,043 s each on 4 vCPUs (AMD EPYC, Intel Xeon).", "r²SCAN relaxation, 124 runs (165 atoms): 115 to 1,288 s each on 16 vCPUs (AMD EPYC, Intel Xeon).", "HSE06 single point, 4 runs (165 atoms): 513 to 999 s each on 16 vCPUs (AMD EPYC, Intel Xeon)."]}